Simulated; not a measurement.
{"formula": "Ti5WAl2", "space_group": "I4/mmm", "property": "plasma frequency and Fermi velocity", "method": {"name": "r²SCAN", "program": "The DFT code and BoltzTraP2 26.3.1", "known_error": "In our tests on 28 metals, its plasma frequencies missed the measured ones by 13% in the median and were mostly too high, most of all in the magnets Fe and FeSn, at 1.7 and 2.6 times the measured."}, "notes": ["BoltzTraP2 interpolated the bands from 360 irreducible k-points. The sums over the Fermi surface are at 300 K, without spin–orbit coupling, averaged over magnetic domains. The plasma frequency is Drude's, unscreened. All electrons are taken to have one mean free path λ, which isn't calculated. Correlations that make electrons heavier are left out.", "These are the figures of the magnetic order that is given, and can change much with that order.", "The remaining notes are on the crystal's structure and ground state.", "r²SCAN can give a metal moments that are too large, or that the real one lacks, and can choose the wrong order."], "caution": "The crystal's structure or ground state is in some doubt; see the notes after the results.", "values": {"plasma_frequency_eV": 2.31, "rms_fermi_velocity_1e5_m_per_s": 2.78, "resistivity_times_mean_free_path_1e-16_ohm_m2": 27.7, "lowest_plasma_frequency_eV": 2.06, "highest_plasma_frequency_eV": 2.43, "resistivity_times_mean_free_path_along_best_axis_1e-16_ohm_m2": 26.7, "resistivity_times_mean_free_path_along_worst_axis_1e-16_ohm_m2": 30.0}, "structure": {"cell": {"a": 4.625, "c": 12.299}, "sites": [["Ti", "2a", 0, 0, 0], ["Ti", "8g", 0, 0.5, 0.1206], ["W", "2b", 0, 0, 0.5], ["Al", "4e", 0, 0, 0.2519]], "relaxed_in": "r²SCAN", "starting_structure": "a calculated one from the Alexandria database"}, "ground_state": {"method": "r²SCAN", "program": "dft", "energy_above_hull_meV_per_atom": 36, "magnetic_order": "antiferromagnetic"}, "notes_on_the_results": {"notes": ["The plasma frequency is 2.43 eV in the ab plane and 2.06 along c, with a root mean square of 2.31. On their own k-mesh, these sums have 0.44 states per eV and atom at the Fermi level.", "The resistivity times λ is 26.7 × 10⁻¹⁶ Ω m² in the ab plane and 30.0 along c, with a harmonic mean of 27.7.", "The remaining notes are on the crystal's structure and ground state.", "In its magnetic order, a distortion strains the crystal by up to 0.2%, which is averaged out in the structure that is given."]}, "run_times": {"this_property": ["r²SCAN single point with band energies, 5 runs (16 atoms, 320 k-points, spin-polarised): from 38 s (bands at 60 k-points) to 96 s (bands at 320 k-points) on 16 vCPUs (Intel Xeon), summing to 6.1 min.", "BoltzTraP2, band interpolation and Boltzmann transport, 3 runs (16 atoms): from 5 s (24 bands, 60 irreducible k-points) to 6 s (24 bands, 150 irreducible k-points) on 4 vCPUs, summing to 16 s.", "Together these used 99 vCPU-minutes."]}}